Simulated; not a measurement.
{"formula": "K3B6O10Br", "space_group": "R3m", "property": "relaxed structure and ground state", "method": {"name": "PBE", "program": "dft", "in_general": "The crystal is relaxed with density functional theory in a plane-wave PAW code, using PBE, a GGA functional, with spin. DFT starts from a learned potential's guess (PET-MAD or PET-OMat) where that lies near the starting structure, and from the starting structure too where the guess goes far. A few collinear magnetic orders are tried wherever a moment survives, and the relaxation keeps the starting symmetry unless such an order lowers it. All this is at 0 K, for perfectly ordered crystals, without zero-point energy, spin–orbit coupling, a Hubbard U or long-range dispersion forces."}, "structure": {"cell": {"a": 10.203, "c": 9.07}, "sites": [["K", "9b", 0.1537, 0.8463, 0], ["B", "9b", 0.1491, 0.8509, 0.5534], ["B", "9b", 0.2458, 0.7542, 0.3369], ["O", "3a", 0, 0, 0.667], ["O", "9b", 0.2204, 0.7796, 0.4903], ["O", "18c", 0.1012, 0.4336, 0.2578], ["Br", "3a", 0, 0, 0.2117]], "relaxed_in": "PBE", "starting_structure": "a measured one from the Crystallography Open Database", "before_relaxation": {"space_group": "R3m", "cell": {"a": 10.125, "c": 8.869}, "sites": [["K", "9b", 0.1531, 0.8469, 0], ["B", "9b", 0.1499, 0.8501, 0.5553], ["B", "9b", 0.2463, 0.7537, 0.3378], ["O", "3a", 0, 0, 0.6652], ["O", "9b", 0.2218, 0.7782, 0.4939], ["O", "18c", 0.1006, 0.4331, 0.2584], ["Br", "3a", 0, 0, 0.2214]]}}, "values": {"volume_Å3_per_atom": 13.63, "density_g_per_cm3": 2.57, "formation_energy_eV_per_atom": -2.354, "band_gap_eV": 5.22, "least_direct_gap_eV": 5.22, "magnetic_order": "none"}, "measured": ["Measured at an unlisted temperature: a = 10.125 Å and c = 8.869 Å (Xia et al., Journal of Applied Crystallography, 2016; COD 2300613). The relaxed volume is 3.9% larger. In the measured cell, the relaxed fractional coordinates put every atom within 0.08 Å of its measured place."], "notes_on_the_results": {"notes": ["Relaxed K₃B₆O₁₀Br: space group R3m, 20 atoms in the primitive cell, 13.63 Å³ per atom, 2.57 g/cm³", "Neighbours: K has 6 O (2 at 2.82, 2 at 2.85 and 2 at 2.92 Å) and 2 Br at 3.33 and 3.36 Å. B1 has 3 O (2 at 1.37 and 1 at 1.38 Å). B2 has 4 O (1 at 1.46, 2 at 1.47 and 1 at 1.55 Å). O1 has 3 B at 1.55 Å. O2 and O3 have 2 B at 1.37 to 1.47 Å (125 to 132° apart) and 2 K at 2.82 to 2.92 Å. Br has 6 K (3 at 3.33 and 3 at 3.36 Å). The shortest K–B distance is 3.19 Å.", "Formation energy: −2.354 eV per atom, from bcc K (space group Im-3m), α-rhombohedral B (space group R-3m), O₂ molecules and solid Br₂ (space group Cmce).", "Magnetism: no moments survive from a start with parallel spins.", "Band gap (PBE): 5.22 eV, direct, at Γ."]}, "run_times": {"this_calculation": ["PBE single point, 2 runs (20 atoms): 11 s (54 k-points, spin-polarised) and 11 s (175 k-points) on 4 vCPUs (AMD EPYC).", "PBE relaxation (20 atoms, 54 k-points, 7 steps): 12 s on 4 vCPUs (AMD EPYC).", "PBE single point with band energies, 2 runs (20 atoms, 54 k-points): 6 s (bands at 3 k-points) and 11 s (bands at 39 k-points) on 4 vCPUs (AMD EPYC).", "Together these used 3.4 vCPU-minutes."]}}